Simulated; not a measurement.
{"formula": "BaSr2MgO", "space_group": "P4/mmm", "property": "plasma frequency and Fermi velocity", "method": {"name": "r²SCAN+rVV10", "program": "The DFT code and BoltzTraP2 26.3.1", "known_error": "In our tests on 28 metals, its plasma frequencies missed the measured ones by 13% in the median and were mostly too high, most of all in the magnets Fe and FeSn, at 1.7 and 2.6 times the measured."}, "notes": ["BoltzTraP2 interpolated the bands from 135 irreducible k-points. The sums over the Fermi surface are at 300 K, without spin–orbit coupling. The plasma frequency is Drude's, unscreened. All electrons are taken to have one mean free path λ, which isn't calculated. Correlations that make electrons heavier are left out."], "structure": {"cell": {"a": 5.183, "c": 5.778}, "sites": [["Ba", "1a", 0, 0, 0], ["Sr", "2e", 0, 0.5, 0.5], ["Mg", "1c", 0.5, 0.5, 0], ["O", "1b", 0, 0, 0.5]], "relaxed_in": "r²SCAN+rVV10", "starting_structure": "a calculated one from the Alexandria database"}, "values": {"plasma_frequency_eV": 2.75, "rms_fermi_velocity_1e5_m_per_s": 3.93, "resistivity_times_mean_free_path_1e-16_ohm_m2": 27.1, "lowest_plasma_frequency_eV": 2.68, "highest_plasma_frequency_eV": 2.79, "resistivity_times_mean_free_path_along_best_axis_1e-16_ohm_m2": 26.0, "resistivity_times_mean_free_path_along_worst_axis_1e-16_ohm_m2": 27.6}, "ground_state": {"method": "r²SCAN+rVV10", "program": "dft", "energy_above_hull_meV_per_atom": 90, "magnetic_order": "none"}, "notes_on_the_results": {"notes": ["The plasma frequency is 2.79 eV in the ab plane and 2.68 along c, with a root mean square of 2.75. On their own k-mesh, these sums have 0.58 states per eV and atom at the Fermi level.", "The resistivity times λ is 27.6 × 10⁻¹⁶ Ω m² in the ab plane and 26.0 along c, with a harmonic mean of 27.1."]}, "run_times": {"this_property": ["r²SCAN+rVV10 single point with band energies, 2 runs (5 atoms, 288 k-points): 12 s (bands at 135 k-points) and 13 s (bands at 60 k-points) on 4 vCPUs (AMD EPYC).", "r²SCAN+rVV10 single point with band energies (5 atoms, 288 k-points, bands at 320 k-points): 7 s on 16 vCPUs (AMD EPYC).", "BoltzTraP2, band interpolation and Boltzmann transport, 2 runs (5 atoms, 3 bands): 3 s (60 irreducible k-points) and 3 s (135 irreducible k-points) on 4 vCPUs (AMD EPYC).", "Together these used 3.9 vCPU-minutes."]}}